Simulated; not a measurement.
{"subject": "Diffusion of one Ru adatom on bare WC(0001), ending in W", "series": ["Adatoms on bare WC(0001), ending in W, in which the adatom changes", "Ru adatoms on bare faces of compounds and semiconductors, in which the substrate changes"], "substrate": "The cell has W₄₈C₃₆ and one adatom, in 10.07 × 10.07 Å at 120°, and is 24.0 Å high. The slab was cut from the bulk crystal, with 7 atomic layers, and W outermost on both sides. The lowest 3 are held at the bulk's places. Its lattice constants are r²SCAN+rVV10's. The clean slab was relaxed in each semilocal method, also from one random shake, which found nothing lower by over 0.02 eV.", "method": {"r²SCAN+rVV10": "Plane-wave PAW in the DFT code, with a cutoff of 450 eV (the middle of a smooth one), 3 × 3 k-points centred on Γ, Gaussian smearing of 0.15 eV extrapolated to zero, and a dipole correction. Spin is collinear, with a free moment. Each site and saddle is converged to 0.03 eV/Å on DFT's own forces, and each saddle's DFT curvature along its path is negative or nearly zero, unless a doubt says otherwise. Forces had an SCF tolerance of 1e-6 eV an atom, which is looser than the default. Each energy had the default, and the program's search for lower electronic states.", "rev-vdW-DF2": "Converged in the same way in the same cell, with a cutoff of 420 eV. Its points began at r²SCAN+rVV10's, and it had no search of its own for other sites or paths.", "RPBE": "Converged in the same way in the same cell, with a cutoff of 420 eV. Its points began at r²SCAN+rVV10's, and it had no search of its own for other sites or paths.", "search": "The learned potential PET-MAD-S v1.6.0 and then PET-OMat-S v1.0.0, corrected to this case's 18 r²SCAN+rVV10 points, proposed the structures. From 6 unlike places it found 2 sites and traced 2 paths between sites. Exchange with the surface's atoms isn't covered. Every energy here is DFT's, but which sites a saddle joins, and the stability of each point in other directions, rest on that corrected potential.", "left_out": "The energies have no zero-point or thermal part, and no spin–orbit coupling. The cell is neutral, and the surface has no defects but those named."}, "known_errors": ["Against 87 measured barriers on flat faces, mostly of metals, r²SCAN+rVV10's median error is 26% (0.08 eV), more often too high than too low, which misses our mark of 20%. Between cases that share an adatom or a substrate and differ by over 0.1 eV, it has the right order in 169 of 186 pairs, with a mean error of 47% of the mean difference. The measurements have errors too, and those of different laboratories sometimes differ severalfold. Only 9 of them aren't on metals (Ge(001), Si(001), TiO2(110), graphene), and there the median error is 31% (0.09 eV), or 26% in PBEsol.", "Against 26 measured adsorption energies of metal atoms, nearly all on metals, r²SCAN+rVV10's median error is 26% (0.53 eV; always guessing the measured median gives 15%), and it binds too strongly in 21. That misses our mark of 10%.", "A harder search from other starts, begun on another potential, was made for 19 random cases of this sort (4 slower ones, on the less symmetric faces above all, had not ended, and may do worse). It changed 1 of 18 barriers by over 0.03 eV (+0.12 eV), and 3 more had a value in only one of the searches. Rearranged structures are only met by chance, and it met one over 0.1 eV below the usual search's lowest in 4 of those cases. In one its lowest site was 0.1 eV (3%) lower.", "Thicker or wider slabs of this sort weren't tried with an adatom."], "meanings": "An adsorption energy is from the clean slab and the free atom, and is negative where the atom binds. A barrier for hopping is the highest saddle on the lowest route that was found from the adatom's lowest site to a copy of it, less that site's energy. A structure counts as rearranged, and not as a site, if an atom of the slab has left its place, or if the adatom lies over 2 Å below where it would touch the slab from above (by covalent radii).", "energies_eV": {"barrier for hopping, in the easiest direction": {"r²SCAN+rVV10": 0.58, "rev-vdW-DF2": 0.673, "RPBE": 0.642}, "adsorption energy": {"r²SCAN+rVV10": -5.971, "rev-vdW-DF2": -6.595, "RPBE": -5.541}}, "agreement_between_methods": ["The barrier for hopping spans 0.093 eV among these 3 methods, or 15% of their mean size.", "The adsorption energy spans 1.054 eV among these 3 methods, or 17% of their mean size.", "They agree on the sign of each energy that more than one of them gives."], "rates_per_second": {"about": "At 25, 100, 250 and 400 °C, for crossing one copy of that saddle from the site that its barrier counts from, by transition-state theory with no tunnelling or recrossing. Every method takes r²SCAN+rVV10's prefactors, which treat the adatom alone, on a held slab, as a quantum harmonic oscillator. The prefactors haven't been checked against measurements, and an error of 0.1 eV in a barrier changes a rate 49-fold at 25 °C and 5.6-fold at 400 °C.", "hopping, in the easiest direction": {"prefactor": "4.4e12, 4.3e12, 4.3e12, 4.2e12 (from vibrations of 3.2, 3.2 and 6.6 THz at the site, and 3.6 and 4.6 THz across the saddle)", "r²SCAN+rVV10": "6.8e2, 6.3e4, 1.1e7, 1.9e8", "rev-vdW-DF2": "1.8e1, 3.5e3, 1.4e6, 3.9e7", "RPBE": "6.1e1, 9.2e3, 2.8e6, 6.6e7", "fastest_over_slowest": "37, 18, 7.9, 5"}}, "routes_in_r²SCAN+rVV10": {"barrier for hopping, in the easiest direction": "Routes of this height span the whole plane. On the corrected potential one of them has 2 moves, of 1.7 and 1.7 Å, and advances by (2.5, -1.4) Å."}, "sites_and_saddles_in_r²SCAN+rVV10": {"lowest site": {"nearest_neighbours_A": "3 W at 2.47", "height_over_the_clean_slab's_outermost_atom_A": 1.83, "most_displaced_atom_of_the_slab": "W, by 0.05 Å", "adatom's_Bader_charge_e": -0.6, "adatom's_Hirshfeld_moment_muB": 0.66, "cell's_moment_muB": 0.79, "change_in_the_work_function_eV": -0.66, "atoms_around_the_adatom_A": "Ru 0.00 0.00 0.00; W 0.85 1.48 -1.79; W -1.71 0.00 -1.79; W 0.85 -1.48 -1.79; C 0.00 0.00 -3.17; W 3.36 0.00 -1.83; W -1.68 2.91 -1.83; W -1.68 -2.91 -1.83"}, "saddle of the hop": {"energy_over_the_lowest_site_eV": 0.58, "nearest_neighbours_A": "2 W at 2.41, 1 W at 2.85", "height_over_the_clean_slab's_outermost_atom_A": 1.87, "most_displaced_atom_of_the_slab": "W, by 0.07 Å", "adatom's_Bader_charge_e": -0.61, "adatom's_Hirshfeld_moment_muB": 1.01, "cell's_moment_muB": 1.41, "change_in_the_work_function_eV": -0.74, "adatom's_rough_share_of_the_motion_along_the_path": 0.96, "atoms_around_the_adatom_A": "Ru 0.00 0.00 0.00; W 1.46 -0.50 -1.85; W -1.16 1.02 -1.85; W -1.10 -1.91 -1.81; W 1.40 2.43 -1.84; C 0.57 0.99 -3.20; C 0.57 -1.93 -3.22; C -1.95 -0.47 -3.22; W 1.41 -3.39 -1.88; W -3.65 -0.48 -1.88"}, "other site 1": {"energy_over_the_lowest_site_eV": 0.462, "nearest_neighbours_A": "3 W at 2.52", "height_over_the_clean_slab's_outermost_atom_A": 1.89, "most_displaced_atom_of_the_slab": "W, by 0.04 Å", "adatom's_Bader_charge_e": -0.57, "adatom's_Hirshfeld_moment_muB": 1.59, "cell's_moment_muB": 2.48, "change_in_the_work_function_eV": -0.71, "atoms_around_the_adatom_A": "Ru 0.00 0.00 0.00; W 1.71 0.00 -1.86; W -0.85 -1.48 -1.86; W -0.85 1.48 -1.86; C 0.84 -1.45 -3.23; C -1.68 0.00 -3.23; C 0.84 1.46 -3.23; W 1.69 -2.92 -1.89; W 1.69 2.92 -1.89; W -3.38 0.00 -1.89"}}, "clean_surface": {"work_function_eV": {"r²SCAN+rVV10": 5.18, "rev-vdW-DF2": 5.11, "RPBE": 4.81}, "top_layer's_d_band_centre_from_the_Fermi_level_eV": {"r²SCAN+rVV10": {"W": 0.45}}}, "free_atom": {"moment_muB": {"r²SCAN+rVV10": 4.0, "rev-vdW-DF2": 4.0, "RPBE": 4.0}}, "run_times": ["r²SCAN+rVV10 relaxation of a clean slab (84 atoms): 477 s on 16 vCPUs (Intel Xeon).", "search for sites and paths on the learned potential PET-MAD-S v1.6.0 (85 atoms): 176 s on 8 vCPUs (AMD EPYC).", "r²SCAN+rVV10 single points that steer the search in the DFT code, 3 runs (85 atoms): 187 to 230 s each on 16 vCPUs (Intel Xeon).", "search for sites and paths on the learned potential PET-OMat-S v1.0.0, corrected to the DFT points so far, 2 runs (85 atoms): 129 to 184 s each on 8 vCPUs (AMD EPYC).", "r²SCAN+rVV10 points that settle a minimum, and its search for lower states, in the DFT code, 2 runs (85 atoms): 471 to 540 s each on 16 vCPUs (Intel Xeon).", "r²SCAN+rVV10 points that settle a saddle, and its search for lower states, in the DFT code (85 atoms): 1,592 s on 16 vCPUs (Intel Xeon).", "r²SCAN+rVV10 single point of a clean slab, with the search for lower states, in the DFT code (84 atoms): 567 s on 16 vCPUs (AMD EPYC).", "r²SCAN+rVV10 states of a free atom in the DFT code (1 atoms): 40 s on 8 vCPUs (AMD EPYC).", "r²SCAN+rVV10 single points for the adatom's vibrations in the DFT code, 2 runs (85 atoms): 600 to 971 s each on 16 vCPUs (AMD EPYC, Intel Xeon).", "rev-vdW-DF2 relaxation of a clean slab, 2 runs (84 atoms): 36 to 369 s each on 16 vCPUs (AMD EPYC).", "rev-vdW-DF2 single point of a clean slab, with the search for lower states, in the DFT code (84 atoms): 295 s on 16 vCPUs (AMD EPYC).", "rev-vdW-DF2 states of a free atom in the DFT code (1 atoms): 24 s on 8 vCPUs (AMD EPYC).", "rev-vdW-DF2 points that settle a minimum, and its search for lower states, in the DFT code (85 atoms): 507 s on 16 vCPUs (AMD EPYC).", "rev-vdW-DF2 points that settle a saddle, and its search for lower states, in the DFT code (85 atoms): 620 s on 16 vCPUs (AMD EPYC).", "RPBE relaxation of a clean slab, 2 runs (84 atoms): 22 to 275 s each on 16 vCPUs (AMD EPYC).", "RPBE single point of a clean slab, with the search for lower states, in the DFT code (84 atoms): 259 s on 16 vCPUs (AMD EPYC).", "RPBE states of a free atom in the DFT code (1 atoms): 16 s on 8 vCPUs (AMD EPYC).", "RPBE points that settle a minimum, and its search for lower states, in the DFT code (85 atoms): 231 s on 16 vCPUs (AMD EPYC).", "RPBE points that settle a saddle, and its search for lower states, in the DFT code (85 atoms): 792 s on 16 vCPUs (AMD EPYC)."]}